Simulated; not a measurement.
{"property": "formation energy and charge levels of a defect in a 2D semiconductor or insulator", "host": "monolayer MoS₂ (2H) under 2% biaxial compression", "formula": "MoS2", "defect": "B on a site of S", "symbol": "B_S", "series": ["Atoms on a site of S, in monolayer MoS₂ under 2% biaxial compression, with what is put in changing", "B_S in monolayer MoS₂, with the biaxial strain changing"], "method": "Plane-wave PAW DFT in our DFT code, on a free-standing monolayer that repeats only in its plane, with no symmetry and no vibrations. r²SCAN+rVV10 made 68 rough relaxations in a cell of 48 sites at one k-point, from different sites, remade bonds, random moves and net spins, and from the lowest neutral shapes among 120 relaxations in a learned potential. The search had no starts from the learned potential PET-MAD. In 3,051 other cases its starts gave a neutral form over 0.1 eV (4% of a typical gap) below the other first starts' in 1.0%, and such a form of another defect in 2.4%. That test covered only neutral states. r²SCAN+rVV10 relaxed the lowest few at each charge in the main cell of 108 sites at Γ, and HSE06, which has no dispersion here, relaxed the lowest few of those, and each charge's shape at the next. r²SCAN+rVV10 also tried HSE06's lowest. rev-vdW-DF2 relaxed only r²SCAN+rVV10's lowest, or failing that HSE06's. Each of these three functionals has its own lattice, which is strained and held. Forces were brought under 0.025 eV/Å. The charges from −2 to +2 were tried. The screened hybrid is a single point on HSE06's structure. It is r²SCAN with a share of exact exchange that follows the sheet's calculated screening, from 6% at short range to 100% at long range. Spin–orbit coupling is only in the values that name it, which are single points with any moment along the normal. Each listed charge's lowest state in the main cell was tested by our DFT code's search for lower electronic states. A charged cell is corrected to a lone defect by our own form of the dielectric-slab correction (after Komsa and others, Phys. Rev. X 4, 031044), with r²SCAN+rVV10's static polarisabilities and the far atoms' potentials.", "lab_check_and_known_error": "This kind missed its lab check for levels, sites and ionisation energies, and passed it for the type of doping. The levels were measured by tunnelling in Mo and W dichalcogenides on substrates, while these sheets are free, and are themselves uncertain by 0.1 to 0.35 eV. With spin–orbit shifts added, HSE06's one-electron levels missed 21 measured depths by 0.30 eV on average (14% of the gap, against a mark of 10%), mostly by being shallower, and ordered 87% of clearly different pairs rightly. Its charge transition levels missed 12 by 0.29 eV (15%), the screened hybrid's by 0.27 (14%), and both ordered only 55% rightly. HSE06 had the measured type of doping in 24 of 26 cases, and the site, shape or spin in 10 of 14, some of them measured on thicker crystals, and two hosts' ionisation energies missed by 3% on average. Before doubtful measurements were set aside those were 25 of 29, 10 of 15 and, for three hosts, 6%. No formation energy was checked against a measurement. In r²SCAN+rVV10, and mostly in Mo and W dichalcogenides, a cell about twice as large moved formation energies and levels by 0.02 eV on average (under 1% of the mean energy or gap), though a shallow carrier's can move by 0.2. In that functional VASP repeated 49 formation energies to 0.02 eV on average (0.7% of their mean size), and 99 levels to under 0.01 eV (0.3% of the gap). In 59 cases from across this kind, a search with three times the starts found an HSE06 state that was over 0.1 eV lower (4% of a typical gap) at 10 of 195 charges, by up to 0.85 eV, though at none in a Mo or W dichalcogenide.", "definitions": "A defect counts as named while its guests stay near their sites and no other atom leaves its own by most of a bond. Other defects of the same atoms, such as swaps, weren't searched in full. Charge transition levels are thermodynamic, between the lowest shapes and spins found at each charge, and include the weakly screened energy of charging a sheet in vacuum. Of the band gaps, only the screened hybrid's and G₀W₀'s have that energy too, so a level just beyond another method's edge (a negative depth) can be inside a free sheet's gap. The screened hybrid's depths can be a few tenths of an eV too large, as its gap is mostly wider than G₀W₀'s and lacks spin–orbit coupling. A substrate or a dielectric would narrow the gap, and make donors and acceptors shallower. A carrier spreads over the cell if its mean weight on the outer half of the atoms is over 60% of that on all. A charge that is only such a carrier isn't counted, and a method that doesn't hold a charge has no value for its levels. A defect that is positive at mid-gap acts as a donor, and one that is negative as an acceptor, while a neutral one may still be a deep trap. There two charges are given where a level lies within 0.1 eV, and a neutral defect's spread carrier counts as given up. The screening length is 2π times the in-plane polarisability. One-electron levels are Kohn–Sham eigenvalues above that method's valence band, aligned by the far atoms with no charge correction. They're among the ten bands on either side of the last filled one, less those that spread over the cell. Without spin or spin–orbit coupling each holds two electrons. HSE06's solid reservoirs have r²SCAN+rVV10's cells, which are scaled to its own minimum unless they hold layers, chains or molecules. In a limit that is rich in one of the host's elements, the monolayer sets the other's, and no further compound is considered. A method in which the monolayer is unstable against its elements has no such limits. Heights count from the bent sheet, and nearest atoms are in Å from the defect's middle, with z along the normal. Moments are Hirshfeld's. A small v is a vacancy.", "notes": ["At the charge +2, r²SCAN+rVV10 didn't hold a further hole at the defect.", "In r²SCAN+rVV10 the level to the charge -2 lies well inside the conduction band, and isn't listed."], "host_values": {"lattice_constants_Å": {"HSE06": [3.087], "r²SCAN+rVV10": [3.109], "rev-vdW-DF2": [3.107]}, "bonds_in_HSE06_Å": {"Mo–S": [2.37]}, "band_gap_eV": {"HSE06": 2.5, "screened hybrid": 3.01, "r²SCAN+rVV10": 2.03, "rev-vdW-DF2": 1.81, "r²SCAN+rVV10 with spin–orbit coupling": 1.92}, "valence_band_from_the_vacuum_eV": {"HSE06": -6.28, "screened hybrid": -6.58, "r²SCAN+rVV10": -6.1, "rev-vdW-DF2": -6.07, "r²SCAN+rVV10 with spin–orbit coupling": -6.03}, "static_screening_length_in_r²SCAN+rVV10_Å": 41.1, "formation_energy_eV_per_formula_unit": {"HSE06": -2.88, "r²SCAN+rVV10": -2.73, "rev-vdW-DF2": -2.64}}, "formation_energy_when_neutral_eV": {"from α-B and α-S": {"HSE06": 4.19, "r²SCAN+rVV10": 4.18, "rev-vdW-DF2": 4.06}, "on the two limits": "They are lower bounds, since a guest's own compounds with the host's elements may form first, which can raise them by several eV.", "Mo-rich, with B from α-B": {"HSE06": 2.75, "r²SCAN+rVV10": 2.81, "rev-vdW-DF2": 2.74}, "S-rich, with B from α-B": {"HSE06": 4.19, "r²SCAN+rVV10": 4.18, "rev-vdW-DF2": 4.06}}, "charge_with_the_Fermi_level_at_mid_gap": {"HSE06": "-1", "screened hybrid": "-1", "r²SCAN+rVV10": "-1", "rev-vdW-DF2": "-1"}, "charges_stable_within_the_gap": {"HSE06": [0, -1], "screened hybrid": [1, 0, -1]}, "charge_transition_levels": [{"transition": "(+1/0)", "from_the_vacuum_eV": {"HSE06": -6.41, "screened hybrid": -6.4, "r²SCAN+rVV10": -6.34, "rev-vdW-DF2": -6.29, "r²SCAN+rVV10 with spin–orbit coupling": -6.32}, "above_the_valence_band_eV": {"HSE06": -0.13, "screened hybrid": 0.18, "r²SCAN+rVV10": -0.24, "rev-vdW-DF2": -0.23, "r²SCAN+rVV10 with spin–orbit coupling": -0.29}, "below_the_conduction_band_eV": {"HSE06": 2.63, "screened hybrid": 2.84, "r²SCAN+rVV10": 2.26, "rev-vdW-DF2": 2.04, "r²SCAN+rVV10 with spin–orbit coupling": 2.22}}, {"transition": "(0/-1)", "from_the_vacuum_eV": {"HSE06": -5.43, "screened hybrid": -5.4, "r²SCAN+rVV10": -5.38, "rev-vdW-DF2": -5.41, "r²SCAN+rVV10 with spin–orbit coupling": -5.38}, "above_the_valence_band_eV": {"HSE06": 0.85, "screened hybrid": 1.17, "r²SCAN+rVV10": 0.72, "rev-vdW-DF2": 0.66, "r²SCAN+rVV10 with spin–orbit coupling": 0.65}, "below_the_conduction_band_eV": {"HSE06": 1.65, "screened hybrid": 1.84, "r²SCAN+rVV10": 1.31, "rev-vdW-DF2": 1.15, "r²SCAN+rVV10 with spin–orbit coupling": 1.27}}], "agreement_of_the_methods": "HSE06, r²SCAN+rVV10 and rev-vdW-DF2 agree on the sign of the formation energy from the elements, and span 0.13 eV, or 3% of the largest. HSE06, screened hybrid, r²SCAN+rVV10 and rev-vdW-DF2 agree on its charge at mid-gap. From the vacuum, the 4 functionals' (+1/0) levels span 0.12 eV, or 5% of HSE06's gap. From the vacuum, the 4 functionals' (0/-1) levels span 0.05 eV, or 2% of HSE06's gap.", "states": [{"charge": 1, "method": "HSE06", "net_spin_μB": 0, "structure": "One B lies 0.64 Å inwards and 0.24 Å sideways from a site of S, with 3 Mo at 2.02 (×2) and 2.26 Å.", "Bader_charges_e": ["B -0.26"], "one_electron_levels_in_the_gap_eV": {"HSE06": ["0.56: empty, 59% on Mo, 30% on S, 11% on B", "2.26 (×2): empty, 48% on Mo, 38% on S, 14% on B"], "r²SCAN+rVV10 with spin–orbit coupling": ["0.16 (×2): empty", "1.77 (×4): empty"]}, "charge_correction_eV": 0.79, "nearest_atoms": ["B 0.00 0.00 0.88", "Mo 0.28 -1.74 -0.10", "Mo -1.37 1.14 -0.10", "Mo 1.76 1.04 -0.07", "S 0.21 0.14 -1.61", "S -1.29 -2.53 1.53", "S -2.84 0.16 1.53", "S 3.23 0.11 1.52", "S 1.70 2.77 1.52", "S 1.76 -2.55 1.53", "S -1.34 2.83 1.54", "Mo -2.87 -1.64 -0.02"], "next_states_found": [{"higher_by_eV": {"HSE06": 0.12}, "net_spin_μB": 2, "structure": "One B lies 0.66 Å inwards from a site of S, with 3 Mo at 2.09 Å."}]}, {"charge": 0, "method": "HSE06", "net_spin_μB": 1, "structure": "One B lies 0.62 Å inwards and 0.11 Å sideways from a site of S, with 3 Mo at 2.05 (×2) and 2.17 Å.", "largest_moments_μB": ["Mo 0.39", "Mo 0.12", "Mo 0.09", "B 0.09", "Mo 0.06"], "Bader_charges_e": ["B -0.25"], "one_electron_levels_in_the_gap_eV": {"HSE06": ["2.32: up, empty, 39% on S, 36% on Mo, 26% on B", "0.81: down, empty, 59% on Mo, 28% on S, 13% on B", "2.36: down, empty, 39% on S, 36% on Mo, 25% on B"], "r²SCAN+rVV10 with spin–orbit coupling": ["0.38: empty", "1.80 (×2): empty"]}, "nearest_atoms": ["B 0.00 0.00 0.89", "Mo 0.13 -1.78 -0.12", "Mo -1.48 1.02 -0.11", "Mo 1.66 0.98 -0.11", "S 0.09 0.06 -1.65", "S -1.42 -2.58 1.51", "S -2.95 0.08 1.51", "S 3.12 0.05 1.50", "S 1.59 2.70 1.51", "S -1.44 2.73 1.52", "S 1.63 -2.60 1.52", "Mo -2.99 -1.72 -0.04"]}, {"charge": -1, "method": "HSE06", "net_spin_μB": 0, "structure": "One B lies 0.61 Å inwards from a site of S, with 3 Mo at 2.08 Å.", "Bader_charges_e": ["B -0.24"], "one_electron_levels_in_the_gap_eV": {"HSE06": ["0.23 (×2): filled, 65% on Mo, 28% on S, 7% on B"], "r²SCAN+rVV10 with spin–orbit coupling": ["0.18 (×2): filled", "0.26 (×2): filled"]}, "charge_correction_eV": 0.78, "nearest_atoms": ["B 0.00 0.00 0.88", "Mo 0.00 -1.82 -0.13", "Mo 1.57 0.91 -0.13", "Mo -1.58 0.91 -0.14", "S 0.00 0.00 -1.68", "S -1.52 2.63 1.50", "S 1.52 -2.62 1.50", "S 3.03 0.00 1.50", "S -3.04 0.00 1.50", "S 1.51 2.63 1.50", "S -1.52 -2.63 1.50"]}], "run_times": ["r²SCAN+rVV10 single point in our DFT code (48 atoms): 12 s on 4 vCPUs (AMD EPYC).", "r²SCAN+rVV10 rough relaxations of the search, up to eight in turn, in our DFT code, 15 runs (48 atoms): 62 to 1,233 s each on 4 vCPUs (AMD EPYC 9755).", "relaxations with a learned potential, and not DFT (48 atoms): 4 s on one shared H100.", "r²SCAN+rVV10 single point in our DFT code, 5 runs (108 atoms): 25 to 93 s each on 16 vCPUs (AMD EPYC, AMD EPYC 9755, Intel Xeon 6975P-C).", "r²SCAN+rVV10 relaxation in our DFT code, 6 runs (108 atoms): 50 to 416 s each on 16 vCPUs (AMD EPYC 9755, Intel Xeon 6975P-C).", "HSE06 single point in our DFT code (108 atoms): 11 s on one H200.", "HSE06 relaxation in our DFT code, 6 runs (108 atoms): 12 to 17 s each on one H100.", "HSE06 search for a lower electronic state in our DFT code, 3 runs (108 atoms): 29 to 41 s each on one H100.", "r²SCAN+rVV10 search for a lower electronic state in our DFT code, 3 runs (108 atoms): 332 to 617 s each on 16 vCPUs (AMD EPYC 9755, Intel Xeon Platinum 8259CL).", "screened hybrid single point in our DFT code (108 atoms): 22 s on one H200.", "screened hybrid single point with a search for a lower electronic state in our DFT code, 3 runs (108 atoms): 32 to 69 s each on one H100.", "rev-vdW-DF2 single point in our DFT code (108 atoms): 20 s on 16 vCPUs (AMD EPYC).", "rev-vdW-DF2 relaxation with a search for a lower electronic state in our DFT code, 3 runs (108 atoms): 81 to 265 s each on 16 vCPUs (AMD EPYC 9755).", "r²SCAN+rVV10 spin–orbit single point in our DFT code (108 atoms): 13 s on one H200.", "r²SCAN+rVV10 spin–orbit single point with a search for a lower electronic state in our DFT code, 3 runs (108 atoms): 16 to 29 s each on one H100."]}